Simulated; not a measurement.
{"fragment": "SiH3CH3", "formula": "SiCH6", "face": "HfSi(210)", "about": "Part of a network of reactions for the thermal atomic layer deposition of HfSi on itself. The slab was cut from the crystal at rev-vdW-DF2's lattice (a = 6.878, b = 3.778, c = 5.234 Å), and is 6.0 Å thick, with its lowest 42% of atoms held and Si outermost. In rev-vdW-DF2 it had the lowest surface energy of 39 endings of 9 low-index faces that aren't polar, each in its smallest cell, at chemical potentials midway between those of the film's equilibria with its two neighbouring solids. In rev-vdW-DF2's tests of this slab with Cl, CO and an adatom, a finer k-mesh than the energies' moved an energy of adsorption by up to 0.004 eV (0.2%), a wider cell (where the site was the same) by 0.009 eV (0.5%), and more held layers by 0.07 eV (4.1%), where the percentages are of those energies' mean size.", "method": "Plane-wave PAW DFT. rev-vdW-DF2 made the structures and vibrations, from starts that learned potentials proposed, and r²SCAN+rVV10, optB88-vdW and RPBE are single points on those structures. optB88-vdW is close kin to rev-vdW-DF2, so their agreement shows little, and RPBE has no dispersion, so it binds large fragments too weakly. A star marks what is adsorbed. Each fragment is alone in its cell on a clean face, where a film that grows is crowded and rough. Energies are electronic, with no zero-point energy unless they say so. The slab is Hf24Si24, with its lowest 20 atoms held, in a cell of 1.07 nm² by 22.5 Å, with a dipole correction. Its k-mesh is 2×2 shifted for structures and 3×3 for energies, which are extrapolated from a Gaussian smearing of 0.2 eV. Each energy had a search for lower electronic states. rev-vdW-DF2's also tested for a magnet, and the other methods have spin only where it found one. Free molecules and solids were relaxed in rev-vdW-DF2 too, in cells and meshes of their own, and each method has one cutoff for them and the slab. Atoms count as bonded within 1.22 times the sum of their covalent radii plus 0.1 Å, and hollows of different stacking aren't told apart. Wavenumbers are with the slab held still, so by the reduced mass the stretch of a bond to one of its atoms is too low, by up to about half where that atom is much the lighter.", "search": "The learned potential PET-MAD relaxed 40 starts, which were made by bringing the free molecule down onto the face, and as that could put its centre on the slab, 24 more that were docked. It then tried 16 changes to the lowest. Another learned potential relaxed 96 more starts. DFT relaxed 5 of the proposed structures.", "known_errors": ["Against 9 binding energies of H, O and small molecules on Ru, Rh and Ir, derived from measurements, the mean absolute error was 0.33 eV (29% of the mean size) in rev-vdW-DF2, 0.49 (43%) in r²SCAN+rVV10, 0.33 (29%) in optB88-vdW and 0.29 (25%) in RPBE. In rev-vdW-DF2, all of them were too strong. RPBE's error is mostly that of NH₃ and two alkanes, which it binds too weakly or not at all. In rev-vdW-DF2, 7 differences between them of over 0.2 eV (0.61 on average) were 25% off, and 100% had the right sign. So rev-vdW-DF2 missed our pass mark (0.2 eV and 25%, with differences under 50% off and 85% right in sign). Trends between faces are barely tested. No measured case had a halogen, a precursor or a large ligand, or was on Mo or a compound.", "A random 75 early fragments were searched again, about three times as hard and from another seed. In rev-vdW-DF2 that found a state over 0.1 eV lower (3% of a mean formation energy) in 6 of them, by at most 0.8 eV. The larger ones among them had had about 50 to 65 starts on PET-MAD, where later ones have 112."], "adsorption_energy_eV": {"reaction": "SiH3CH3(g) → SiH3CH3*", "rev-vdW-DF2": -1.26, "r²SCAN+rVV10": -1.35, "optB88-vdW": -1.2, "RPBE": -0.49, "range": "0.86 eV, 80% of their mean size (0.15 eV without RPBE)", "signs": "agree"}, "formation_energy_eV": {"reaction": "CH4(g) + SiH4(g) → SiH3CH3* + H2(g)", "rev-vdW-DF2": -1.02, "r²SCAN+rVV10": -1.09, "optB88-vdW": -0.96, "RPBE": -0.16, "range": "0.93 eV, 115% of their mean size (0.13 eV without RPBE)", "signs": "agree"}, "desorption": {"about": "Whole, by detailed balance with an ideal gas, assuming that every collision sticks with no barrier, on 15 sites a nm². It may react sooner. The adsorbate's atoms vibrate harmonically on a rigid slab, with imaginary modes and those under 50 cm⁻¹ raised to that, which understates the entropy of what is loosely bound.", "°C": [200, 300, 400], "rev-vdW-DF2_zero_point_change_on_adsorbing_eV": 0.01, "free_energy_of_adsorption_at_10_Pa_eV": {"rev-vdW-DF2": [-0.04, 0.22, 0.46], "r²SCAN+rVV10": [-0.13, 0.13, 0.37], "optB88-vdW": [0.02, 0.27, 0.52], "RPBE": [0.74, 0.99, 1.24]}, "log10_rate_constant_per_s": {"rev-vdW-DF2": [3.7, 5.9, 7.5], "r²SCAN+rVV10": [2.7, 5.1, 6.8], "optB88-vdW": [4.3, 6.4, 7.9], "RPBE": [11.9, 12.7, 13.3], "range": [9.2, 7.6, 6.5], "range_without_RPBE": [1.6, 1.3, 1.1]}}, "in_rev-vdW-DF2": {"bonded": "Si to 2 Hf; H to 1 Hf (×2)", "bonds_to_the_slab_Å": {"Si5–Hf(s)": [2.85, 2.85], "H6–Hf(s)": [1.98], "H7–Hf(s)": [1.99]}, "own_bonds_Å": {"C1–H2": 1.1, "C1–H3": 1.1, "C1–H4": 1.1, "C1–Si5": 1.89, "Si5–H6": 1.64, "Si5–H7": 1.66, "Si5–H8": 1.5}, "bader_charge_e": -0.55, "bader_charges_e": {"C1": -0.7, "H2": 0.01, "H3": 0.01, "H4": 0.0, "Si5": 2.06, "H6": -0.64, "H7": -0.64, "H8": -0.66}, "work_function_eV": {"clean": 4.4, "with_it": 4.42}, "d_band_centre_of_the_bonded_atoms_when_clean_eV": 1.42, "largest_move_of_a_slab_atom_Å": 0.13, "wavenumbers_cm-1": "80 93 111 162 217 230 444 581 657 693 748 796 858 1219 1226 1267 1394 1398 1421 1524 2108 2928 3008 3014", "poses_and_their_eV_above_it_on_the_structures_mesh": [["Si to 2 Hf; H to 1 Hf (×2)", 0.0], ["Si to 2 Hf; H to 1 Hf (×2)", 0.02], ["Si to 2 Hf and 1 Si; H to 1 Hf (×2)", 0.04], ["Si to 2 Hf; H to 1 Hf (×2)", 0.06]], "structure_Å": "C1 0.00 0.00 2.88; H2 0.90 -0.42 3.36; H3 -0.67 0.37 3.67; H4 -0.52 -0.81 2.34; Si5 0.50 1.43 1.75; H6 1.91 0.81 1.20; H7 -1.00 2.12 1.60; H8 1.09 2.49 2.64; Hf(s) 1.74 0.93 -0.77; Hf(s) -1.20 2.28 -0.37"}, "run_times": ["a search for a fragment's poses with the learned potential PET-MAD (56 atoms): 193 s on 16 vCPUs (Intel Xeon).", "relaxations with a learned potential, and not DFT (56 atoms): 12 s on one shared H100.", "rev-vdW-DF2 relaxation of a slab, 6 runs (48 to 56 atoms): 57 to 146 s each on 16 vCPUs (AMD EPYC, Intel Xeon).", "rev-vdW-DF2 single point on a slab, with a search for lower electronic states, 3 runs (48 to 56 atoms): 25 to 589 s each on 16 vCPUs (Intel Xeon).", "r²SCAN+rVV10 single point on a slab, with a search for lower electronic states, 2 runs (48 to 56 atoms): 90 to 182 s each on 16 vCPUs (AMD EPYC, Intel Xeon).", "optB88-vdW single point on a slab, with a search for lower electronic states, 2 runs (48 to 56 atoms): 50 to 96 s each on 16 vCPUs (AMD EPYC, Intel Xeon).", "RPBE single point on a slab, with a search for lower electronic states, 2 runs (48 to 56 atoms): 24 to 58 s each on 16 vCPUs (AMD EPYC, Intel Xeon).", "rev-vdW-DF2 force constants of an adsorbate by finite differences in the DFT code, 2 runs (56 atoms): 354 to 532 s each on 16 vCPUs (Intel Xeon)."]}